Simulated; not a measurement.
{"material": "CaSi on 6H-SiC(0001)", "family": "contacts to silicon carbide", "design": {"semiconductor": "6H-SiC", "face": "(0001)", "contact": "CaSi"}, "name": "CaSi on 6H-SiC(0001)", "semiconductor": "6H-SiC", "semiconductor_face": "(0001)", "contact": "CaSi", "contact_structure": "CrB type", "contact_space_group": "Cmcm", "spin": "none, so any magnetic order is left out", "terminating_element": null, "segregated_element": null, "method": "Periodic cells of alternating semiconductor and contact, each with two interfaces and its own orientation of the contact, which takes the strain. The learned potential PET-MAD chose each cell's endings and arrangement. Our DFT code then relaxed all but the semiconductor's middle in r²SCAN (PAW, 480 eV). A barrier joins r²SCAN's Fermi level to the bulk's HSE06 band edges through the electrostatic potential in that middle, with spin–orbit coupling in the valence edge. It is the named face's, and the interface energy is the mean of that face's and the opposite one's. The interface energy is against the bulk semiconductor and the strained contact, whose strain energy is the learned potential's, at the chemical potentials given, which are in the middle of any range that is left free, and against the pure element for any added atoms. That with no reservoir has each cell at the potentials that favour it least, of those that the two crystals allow. A relaxation has settled once its forces are under 0.12 eV/Å and the next step promises under 0.03 eV, or once they are under 0.35 eV/Å and two steps have gained under 0.03 eV.", "check_against_measurements": {"summary": "This method failed its comparison with measurements on such contacts. Against 8 published barriers of cleanly laid or reacted contacts on bare 6H-SiC, it was 0.39 eV off (root mean square), and 0.18 eV too high on average. Seven more, on oxygen-covered 3C-SiC, were 0.71 eV too low. Over all 15, the difference between two contacts was 0.51 eV off, which is worse than the 0.41 eV of predicting none, and had the right sign in only 12 of 23 pairs that differ by 0.2 eV or more. Most compounds, and interface energies, are unchecked. The calculated gaps are 0.11 to 0.14 eV under the measured ones in Hara's thesis (Kyoto University). So these values are this method's, and aren't known to be a real contact's.", "properties": {}}, "notes": ["on this polar face the barrier is rough, as the potential's slope in the semiconductor's middle is followed in a straight line to the face", "every interface is clean and at 0 K; the search lets the outer 3 to 4 Å of each crystal mix, which for a reactive metal can take up most or all of the contact, as that may be only 11 Å thick", "the search is short and can miss the lowest arrangement, and the barriers have no image lowering or band bending", "the k-mesh is shifted to leave out the zone's centre, so states at a band's very edge aren't sampled; a negative barrier means that the Fermi level lies in the band, and its size is rough", "VASP supplied the band edges' small steps from the k-mesh to the true extrema, and the spin–orbit shift", "the search could add or remove outer atoms, so the element that meets the contact needn't be the one that usually ends this face"], "electron_barrier_eV": 0.64, "hole_barrier_eV": 2.27, "hse06_band_gap_eV": 2.91, "interface_energy_J_per_m2": 1.95, "interface_energy_with_no_reservoir_J_per_m2": 2.05, "values_are": "means over the cells", "cells_without_a_result": 0, "barrier_standard_error_eV": 0.32, "barrier_standard_error_is": "from these cells' scatter", "chemical_potentials_against_the_elements_eV": {"Si": -0.36, "C": -0.36, "Ca": -0.86}, "cells": [{"contact_face": "(010)", "contact_strains_percent": [2.5, 1.5], "area_angstrom2": 73.8, "formula": "C81Ca25Si104", "electron_barrier_eV": 0.32, "hole_barrier_eV": 2.59, "interface_energy_J_per_m2": 1.89, "rough_electron_barrier_at_the_opposite_face_eV": 1.97, "k_mesh": [4, 4, 1], "largest_force_eV_per_angstrom": 0.083, "relaxation_settled": true, "thickest_mixed_layer_angstrom": 0.0, "contact_atoms": 47, "contact_atoms_over_3.6_angstrom_from_the_semiconductors": 31, "structure_from_the_learned_potential": {"lattice_angstrom": [[9.23, 0.0, 0.0], [-4.615, 7.993, 0.0], [-2.294, -0.469, 38.995]], "species": ["Ca", "Ca", "Ca", "Ca", "Ca", "Ca", "Ca", "Ca", "Ca", "Si", "Si", "C", "C", "C", "C", "C", "C", "C", "C", "C", "Si", "Si", "Si", "Si", "Si", "Si", "Si", "Si", "Si", "C", "C", "C", "C", "C", "C", "C", "C", "C", "Si", "Si", "Si", "Si", "Si", "Si", "Si", "Si", "Si", "C", "C", "C", "C", "C", "C", "C", "C", "C", "Si", "Si", "Si", "Si", "Si", "Si", "Si", "Si", "Si", "C", "C", "C", "C", "C", "C", "C", "C", "C", "Si", "Si", "Si", "Si", "Si", "Si", "Si", "Si", "Si", "C", "C", "C", "C", "C", "C", "C", "C", "C", "Si", "Si", "Si", "Si", "Si", "Si", "Si", "Si", "Si", "C", "C", "C", "C", "C", "C", "C", "C", "C", "Si", "Si", "Si", "Si", "Si", "Si", "Si", "Si", "Si", "C", "C", "C", "C", "C", "C", "C", "C", "C", "Si", "Si", "Si", "Si", "Si", "Si", "Si", "Si", "Si", "C", "C", "C", "C", "C", "C", "C", "C", "C", "Si", "Si", "Si", "Si", "Si", "Si", "Si", "Si", "Si", "C", "C", "C", "C", "C", "C", "C", "C", "C", "Si", "Si", "Si", "Si", "Si", "Si", "Si", "Si", "Si", "Si", "Si", "Si", "Si", "Si", "Ca", "Ca", "Ca", "Ca", "Ca", "Ca", "Ca", "Ca", "Si", "Si", "Si", "Si", "Si", "Si", "Si", "Si", "Ca", "Ca", "Ca", "Ca", "Ca", "Ca", "Ca", "Ca", "Si", "Si", "Si", "Si", "Si", "Si", "Si", "Si"], "cartesian_positions_angstrom": [[-3.096, 7.952, -15.356], [1.522, 3.824, -15.259], [6.131, 3.813, -15.059], [1.522, 7.893, -14.986], [-0.397, 1.892, -12.56], [3.446, 1.89, -12.548], [-3.082, 6.42, -12.334], [3.176, 5.347, -12.217], [-0.107, 5.349, -12.217], [6.146, 3.337, -12.23], [6.144, 0.804, -11.879], [1.538, 0.886, -10.474], [-0.025, 3.544, -10.443], [1.536, 6.176, -10.445], [3.098, 3.543, -10.438], [4.728, 0.897, -10.413], [-1.541, 6.232, -10.405], [7.575, 0.898, -10.416], [4.615, 6.232, -10.404], [6.151, 3.578, -10.329], [1.536, 4.382, -9.822], [0.006, 1.795, -9.819], [3.066, 1.795, -9.814], [0.019, 7.086, -9.8], [3.054, 7.087, -9.802], [-1.522, 4.453, -9.77], [4.594, 4.453, -9.769], [-3.078, 7.138, -9.743], [6.153, 1.848, -9.627], [-0.017, 1.764, -7.9], [3.091, 1.764, -7.897], [0.008, 7.106, -7.882], [3.066, 7.106, -7.883], [1.537, 4.428, -7.886], [-1.536, 4.445, -7.862], [4.61, 4.445, -7.861], [-3.078, 7.111, -7.854], [6.152, 1.79, -7.788], [1.537, 2.655, -7.269], [0.008, 5.327, -7.253], [3.066, 5.327, -7.253], [-1.531, 7.988, -7.246], [4.605, 7.989, -7.248], [-3.078, 5.33, -7.238], [1.537, 7.984, -7.229], [-1.525, 2.677, -7.222], [4.6, 2.677, -7.221], [-0.005, 0.0, -5.347], [7.697, 2.667, -5.332], [6.152, 5.329, -5.34], [-1.536, 7.993, -5.346], [1.537, 2.658, -5.36], [0.001, 5.33, -5.348], [1.537, 7.991, -5.336], [4.607, 2.667, -5.332], [3.073, 5.33, -5.349], [3.075, 7.103, -4.722], [6.152, 1.777, -4.722], [4.611, 4.444, -4.721], [-3.078, 7.107, -4.726], [0.002, 1.774, -4.722], [-1.536, 4.444, -4.721], [-0.0, 7.103, -4.722], [3.072, 1.774, -4.722], [1.537, 4.438, -4.73], [3.077, 7.105, -2.831], [6.153, 1.776, -2.831], [4.615, 4.441, -2.831], [-3.077, 7.105, -2.831], [0.0, 1.776, -2.831], [-1.538, 4.441, -2.831], [0.0, 7.105, -2.831], [3.077, 1.776, -2.831], [1.538, 4.441, -2.831], [1.538, 6.217, -2.204], [4.615, 0.888, -2.204], [3.077, 3.553, -2.204], [4.615, 6.217, -2.204], [7.692, 0.888, -2.204], [6.153, 3.553, -2.204], [-1.538, 6.217, -2.204], [1.538, 0.888, -2.204], [0.0, 3.553, -2.204], [1.538, 6.217, -0.317], [4.615, 0.888, -0.317], [3.077, 3.553, -0.317], [4.615, 6.217, -0.317], [7.692, 0.888, -0.317], [6.153, 3.553, -0.317], [-1.538, 6.217, -0.317], [1.538, 0.888, -0.317], [0.0, 3.553, -0.317], [0.0, 0.0, 0.314], [7.692, 2.664, 0.314], [6.153, 5.329, 0.314], [-1.538, 7.993, 0.314], [1.538, 2.664, 0.314], [0.0, 5.329, 0.314], [1.538, 7.993, 0.314], [4.615, 2.664, 0.314], [3.077, 5.329, 0.314], [0.0, 0.0, 2.206], [7.692, 2.664, 2.206], [6.153, 5.329, 2.206], [-1.538, 7.993, 2.206], [1.538, 2.664, 2.206], [0.0, 5.329, 2.206], [1.538, 7.993, 2.206], [4.615, 2.664, 2.206], [3.077, 5.329, 2.206], [1.538, 6.217, 2.831], [4.615, 0.888, 2.831], [3.077, 3.553, 2.831], [4.615, 6.217, 2.831], [7.692, 0.888, 2.831], [6.153, 3.553, 2.831], [-1.538, 6.217, 2.831], [1.538, 0.888, 2.831], [0.0, 3.553, 2.831], [1.538, 6.22, 4.725], [4.619, 0.892, 4.731], [3.073, 3.546, 4.722], [4.618, 6.217, 4.726], [7.688, 0.893, 4.731], [6.153, 3.555, 4.717], [-1.541, 6.218, 4.726], [1.539, 0.896, 4.732], [0.004, 3.546, 4.722], [3.082, 7.107, 5.342], [6.153, 1.792, 5.355], [4.607, 4.431, 5.332], [-3.077, 7.119, 5.344], [-0.006, 1.773, 5.359], [-1.531, 4.431, 5.331], [-0.005, 7.107, 5.343], [3.083, 1.773, 5.359], [1.538, 4.441, 5.336], [1.538, 4.444, 7.224], [-1.525, 4.424, 7.221], [4.602, 4.424, 7.222], [3.083, 7.108, 7.24], [-0.006, 7.108, 7.241], [-3.077, 7.126, 7.248], [6.153, 1.81, 7.268], [3.085, 1.768, 7.278], [-0.01, 1.768, 7.278], [6.154, 5.324, 7.751], [6.153, 0.021, 7.816], [0.0, 5.325, 7.843], [3.076, 5.325, 7.842], [1.538, 2.67, 7.846], [4.608, 7.986, 7.901], [-1.532, 7.986, 7.901], [-1.531, 2.669, 7.916], [4.607, 2.669, 7.916], [6.151, 5.317, 9.576], [6.152, 0.052, 9.663], [1.538, 2.672, 9.706], [-0.004, 5.315, 9.748], [3.078, 5.316, 9.748], [4.597, 7.957, 9.904], [-1.523, 7.958, 9.904], [4.593, 2.668, 9.928], [-1.517, 2.669, 9.928], [-1.593, 4.504, 10.348], [4.666, 4.504, 10.347], [0.112, 7.071, 10.35], [2.962, 7.07, 10.352], [-3.079, 6.998, 10.404], [1.537, 4.423, 10.412], [0.099, 1.77, 10.469], [2.977, 1.77, 10.47], [6.154, 1.74, 10.505], [6.138, 5.31, 12.32], [1.534, 6.864, 12.342], [1.536, 1.722, 12.579], [1.554, 4.406, 12.759], [6.157, 1.224, 12.829], [-1.136, 7.506, 13.182], [4.195, 7.51, 13.19], [-1.04, 3.271, 13.27], [4.122, 3.255, 13.274], [1.534, 5.423, 15.506], [1.538, 1.49, 15.689], [6.15, 1.352, 15.738], [-3.08, 5.394, 15.712], [3.862, 7.399, 16.367], [-0.793, 7.399, 16.368], [-0.779, 3.413, 16.397], [3.849, 3.409, 16.401], [3.847, 5.411, 17.864], [-0.78, 5.41, 17.866], [-0.767, 1.404, 17.87], [3.836, 1.402, 17.88], [1.53, 7.372, 18.566], [-3.081, 7.405, 18.579], [6.144, 3.408, 18.589], [1.535, 3.437, 18.565], [3.843, 5.379, 20.986], [-0.774, 5.417, 20.998], [-0.773, 1.423, 20.94], [3.841, 1.396, 20.998], [1.51, 7.386, 21.691], [-3.055, 7.389, 21.695], [6.13, 3.418, 21.708], [1.552, 3.419, 21.702], [1.539, 5.413, 23.252], [-3.087, 5.415, 23.256], [6.134, 1.392, 23.171], [1.547, 1.394, 23.17]]}, "structure_relaxed_in_r2scan": {"lattice_angstrom": [[9.23, 0.0, 0.0], [-4.615, 7.993, 0.0], [-2.308, -0.53, 38.939]], "species": ["Ca", "Ca", "Ca", "Ca", "Ca", "Ca", "Ca", "Ca", "Ca", "Si", "Si", "C", "C", "C", "C", "C", "C", "C", "C", "C", "Si", "Si", "Si", "Si", "Si", "Si", "Si", "Si", "Si", "C", "C", "C", "C", "C", "C", "C", "C", "C", "Si", "Si", "Si", "Si", "Si", "Si", "Si", "Si", "Si", "C", "C", "C", "C", "C", "C", "C", "C", "C", "Si", "Si", "Si", "Si", "Si", "Si", "Si", "Si", "Si", "C", "C", "C", "C", "C", "C", "C", "C", "C", "Si", "Si", "Si", "Si", "Si", "Si", "Si", "Si", "Si", "C", "C", "C", "C", "C", "C", "C", "C", "C", "Si", "Si", "Si", "Si", "Si", "Si", "Si", "Si", "Si", "C", "C", "C", "C", "C", "C", "C", "C", "C", "Si", "Si", "Si", "Si", "Si", "Si", "Si", "Si", "Si", "C", "C", "C", "C", "C", "C", "C", "C", "C", "Si", "Si", "Si", "Si", "Si", "Si", "Si", "Si", "Si", "C", "C", "C", "C", "C", "C", "C", "C", "C", "Si", "Si", "Si", "Si", "Si", "Si", "Si", "Si", "Si", "C", "C", "C", "C", "C", "C", "C", "C", "C", "Si", "Si", "Si", "Si", "Si", "Si", "Si", "Si", "Si", "Si", "Si", "Si", "Si", "Si", "Ca", "Ca", "Ca", "Ca", "Ca", "Ca", "Ca", "Ca", "Si", "Si", "Si", "Si", "Si", "Si", "Si", "Si", "Ca", "Ca", "Ca", "Ca", "Ca", "Ca", "Ca", "Ca", "Si", "Si", "Si", "Si", "Si", "Si", "Si", "Si"], "cartesian_positions_angstrom": [[-3.077, 8.0, -15.353], [1.54, 3.864, -15.283], [6.15, 3.841, -15.014], [1.541, 7.941, -14.925], [-0.363, 1.892, -12.508], [3.436, 1.89, -12.512], [-3.079, 6.393, -12.344], [3.163, 5.345, -12.182], [-0.088, 5.345, -12.179], [6.144, 3.349, -12.221], [6.147, 0.762, -11.866], [1.537, 0.891, -10.462], [-0.02, 3.538, -10.438], [1.537, 6.166, -10.427], [3.095, 3.538, -10.438], [4.725, 0.889, -10.425], [-1.541, 6.237, -10.409], [7.578, 0.89, -10.426], [4.615, 6.236, -10.41], [6.152, 3.575, -10.316], [1.537, 4.378, -9.809], [0.01, 1.791, -9.797], [3.064, 1.792, -9.798], [0.021, 7.087, -9.794], [3.053, 7.087, -9.796], [-1.524, 4.452, -9.769], [4.597, 4.452, -9.769], [-3.079, 7.145, -9.748], [6.151, 1.839, -9.632], [-0.018, 1.763, -7.891], [3.092, 1.763, -7.891], [0.007, 7.107, -7.88], [3.068, 7.107, -7.881], [1.537, 4.426, -7.882], [-1.535, 4.446, -7.862], [4.61, 4.446, -7.862], [-3.078, 7.11, -7.858], [6.152, 1.788, -7.795], [1.537, 2.656, -7.267], [0.008, 5.327, -7.254], [3.066, 5.327, -7.254], [-1.53, 7.986, -7.249], [4.604, 7.986, -7.249], [-3.078, 5.33, -7.245], [1.537, 7.985, -7.232], [-1.529, 2.678, -7.226], [4.603, 2.678, -7.226], [-0.004, -0.001, -5.346], [7.697, 2.667, -5.333], [6.152, 5.329, -5.342], [-1.536, 7.993, -5.346], [1.537, 2.657, -5.357], [0.002, 5.33, -5.347], [1.537, 7.991, -5.336], [4.607, 2.667, -5.333], [3.073, 5.33, -5.347], [3.075, 7.103, -4.724], [6.152, 1.777, -4.725], [4.612, 4.445, -4.724], [-3.077, 7.105, -4.728], [0.001, 1.773, -4.725], [-1.536, 4.445, -4.724], [0.0, 7.103, -4.724], [3.074, 1.773, -4.725], [1.538, 4.439, -4.731], [3.077, 7.105, -2.831], [6.153, 1.776, -2.831], [4.615, 4.441, -2.831], [-3.077, 7.105, -2.831], [0.0, 1.776, -2.831], [-1.538, 4.441, -2.831], [0.0, 7.105, -2.831], [3.077, 1.776, -2.831], [1.538, 4.441, -2.831], [1.538, 6.217, -2.204], [4.615, 0.888, -2.204], [3.077, 3.553, -2.204], [4.615, 6.217, -2.204], [7.692, 0.888, -2.204], [6.153, 3.553, -2.204], [-1.538, 6.217, -2.204], [1.538, 0.888, -2.204], [0.0, 3.553, -2.204], [1.538, 6.217, -0.317], [4.615, 0.888, -0.317], [3.077, 3.553, -0.317], [4.615, 6.217, -0.317], [7.692, 0.888, -0.317], [6.153, 3.553, -0.317], [-1.538, 6.217, -0.317], [1.538, 0.888, -0.317], [0.0, 3.553, -0.317], [0.0, 0.0, 0.314], [7.692, 2.664, 0.314], [6.153, 5.329, 0.314], [-1.538, 7.993, 0.314], [1.538, 2.664, 0.314], [0.0, 5.329, 0.314], [1.538, 7.993, 0.314], [4.615, 2.664, 0.314], [3.077, 5.329, 0.314], [0.0, 0.0, 2.206], [7.692, 2.664, 2.206], [6.153, 5.329, 2.206], [-1.538, 7.993, 2.206], [1.538, 2.664, 2.206], [0.0, 5.329, 2.206], [1.538, 7.993, 2.206], [4.615, 2.664, 2.206], [3.077, 5.329, 2.206], [1.538, 6.217, 2.831], [4.615, 0.888, 2.831], [3.077, 3.553, 2.831], [4.615, 6.217, 2.831], [7.692, 0.888, 2.831], [6.153, 3.553, 2.831], [-1.538, 6.217, 2.831], [1.538, 0.888, 2.831], [0.0, 3.553, 2.831], [1.538, 6.222, 4.725], [4.618, 0.893, 4.734], [3.073, 3.549, 4.726], [4.617, 6.218, 4.728], [7.688, 0.893, 4.734], [6.153, 3.559, 4.72], [-1.542, 6.217, 4.728], [1.538, 0.897, 4.733], [0.003, 3.549, 4.726], [3.081, 7.107, 5.342], [6.153, 1.796, 5.353], [4.607, 4.434, 5.338], [-3.077, 7.119, 5.343], [-0.006, 1.776, 5.36], [-1.532, 4.434, 5.338], [-0.006, 7.107, 5.342], [3.081, 1.776, 5.36], [1.538, 4.446, 5.34], [1.537, 4.448, 7.232], [-1.529, 4.431, 7.23], [4.603, 4.431, 7.229], [3.08, 7.108, 7.236], [-0.006, 7.108, 7.236], [-3.078, 7.125, 7.242], [6.152, 1.812, 7.264], [3.08, 1.773, 7.277], [-0.006, 1.773, 7.276], [6.151, 5.333, 7.78], [6.152, 0.024, 7.813], [-0.003, 5.328, 7.857], [3.076, 5.328, 7.858], [1.536, 2.678, 7.862], [4.609, 7.986, 7.9], [-1.535, 7.986, 7.9], [-1.529, 2.673, 7.921], [4.603, 2.673, 7.92], [6.148, 5.343, 9.603], [6.151, 0.053, 9.651], [1.535, 2.686, 9.726], [-0.007, 5.322, 9.762], [3.078, 5.322, 9.763], [4.598, 7.967, 9.866], [-1.527, 7.967, 9.871], [4.59, 2.672, 9.914], [-1.52, 2.673, 9.919], [-1.604, 4.512, 10.374], [4.671, 4.507, 10.374], [0.092, 7.09, 10.344], [2.981, 7.092, 10.344], [-3.082, 7.03, 10.466], [1.535, 4.437, 10.434], [0.091, 1.764, 10.48], [2.982, 1.767, 10.481], [6.149, 1.743, 10.494], [6.133, 5.184, 12.34], [1.536, 6.935, 12.318], [1.549, 1.586, 12.528], [1.531, 4.614, 12.81], [6.148, 1.25, 12.834], [-1.148, 7.415, 13.172], [4.22, 7.462, 13.163], [-0.967, 3.241, 13.292], [4.034, 3.242, 13.309], [1.537, 5.413, 15.569], [1.539, 1.444, 15.681], [6.155, 1.317, 15.714], [-3.08, 5.337, 15.707], [3.863, 7.371, 16.356], [-0.785, 7.368, 16.368], [-0.774, 3.368, 16.39], [3.846, 3.368, 16.418], [3.858, 5.382, 17.83], [-0.778, 5.37, 17.828], [-0.759, 1.37, 17.828], [3.838, 1.365, 17.852], [1.537, 7.344, 18.562], [-3.075, 7.368, 18.567], [6.151, 3.379, 18.585], [1.541, 3.409, 18.562], [3.843, 5.349, 20.955], [-0.769, 5.411, 20.964], [-0.768, 1.401, 20.891], [3.843, 1.374, 20.97], [1.511, 7.349, 21.661], [-3.056, 7.345, 21.651], [6.128, 3.417, 21.684], [1.558, 3.417, 21.684], [1.566, 5.415, 23.239], [-3.101, 5.41, 23.233], [6.163, 1.363, 23.09], [1.523, 1.366, 23.079]]}}, {"contact_face": "(111)", "contact_strains_percent": [3.4, -4.5], "area_angstrom2": 65.6, "formula": "C72Ca20Si89", "electron_barrier_eV": 0.96, "hole_barrier_eV": 1.95, "interface_energy_J_per_m2": 2.0, "rough_electron_barrier_at_the_opposite_face_eV": 2.68, "k_mesh": [4, 4, 1], "largest_force_eV_per_angstrom": 0.097, "relaxation_settled": true, "thickest_mixed_layer_angstrom": 0.0, "contact_atoms": 37, "contact_atoms_over_3.6_angstrom_from_the_semiconductors": 25, "structure_from_the_learned_potential": {"lattice_angstrom": [[-6.153, 0.0, 0.0], [3.077, -10.658, 0.0], [-1.773, 0.948, 36.773]], "species": ["Ca", "Ca", "Si", "Si", "Si", "Ca", "Ca", "Ca", "Ca", "C", "C", "C", "C", "C", "C", "C", "C", "Si", "Si", "Si", "Si", "Si", "Si", "Si", "Si", "C", "C", "C", "C", "C", "C", "C", "C", "Si", "Si", "Si", "Si", "Si", "Si", "Si", "Si", "C", "C", "C", "C", "C", "C", "C", "C", "Si", "Si", "Si", "Si", "Si", "Si", "Si", "Si", "C", "C", "C", "C", "C", "C", "C", "C", "Si", "Si", "Si", "Si", "Si", "Si", "Si", "Si", "C", "C", "C", "C", "C", "C", "C", "C", "Si", "Si", "Si", "Si", "Si", "Si", "Si", "Si", "C", "C", "C", "C", "C", "C", "C", "C", "Si", "Si", "Si", "Si", "Si", "Si", "Si", "Si", "C", "C", "C", "C", "C", "C", "C", "C", "Si", "Si", "Si", "Si", "Si", "Si", "Si", "Si", "C", "C", "C", "C", "C", "C", "C", "C", "Si", "Si", "Si", "Si", "Si", "Si", "Si", "Si", "C", "C", "C", "C", "C", "C", "C", "C", "Si", "Si", "Si", "Si", "Si", "Si", "Si", "Si", "Si", "Si", "Ca", "Ca", "Ca", "Si", "Ca", "Si", "Si", "Si", "Ca", "Ca", "Ca", "Ca", "Si", "Si", "Si", "Si", "Ca", "Ca", "Ca", "Ca", "Si", "Si", "Si", "Si", "Ca", "Ca"], "cartesian_positions_angstrom": [[-1.618, -8.839, -14.918], [-3.149, -3.49, -14.848], [1.4, -9.529, -14.677], [-0.055, -4.129, -14.409], [-4.465, -4.528, -12.459], [-1.557, -6.011, -12.379], [-3.386, -0.129, -12.208], [-1.276, -2.639, -12.09], [1.606, -8.005, -12.09], [-4.638, -4.443, -10.507], [-3.043, -1.766, -10.42], [-0.017, -7.096, -10.406], [-1.532, -4.45, -10.395], [-3.054, -7.096, -10.398], [1.502, -9.753, -10.394], [-1.541, -9.794, -10.385], [-0.003, -1.788, -10.314], [-3.064, -3.536, -9.849], [-3.055, -8.906, -9.83], [1.536, -6.23, -9.815], [-4.628, -0.917, -9.796], [-0.042, -8.875, -9.791], [-1.524, -0.848, -9.777], [-0.006, -3.561, -9.772], [-1.537, -6.225, -9.72], [-3.09, -3.558, -7.903], [1.537, -6.206, -7.884], [-3.081, -8.884, -7.872], [0.01, -3.569, -7.858], [-4.605, -0.888, -7.854], [-0.008, -8.876, -7.852], [-1.541, -0.884, -7.846], [-1.54, -6.218, -7.827], [-1.543, -2.667, -7.269], [1.537, -7.994, -7.266], [-3.084, -5.323, -7.252], [-4.612, -2.661, -7.253], [-3.073, -10.658, -7.251], [0.0, -10.654, -7.246], [-1.548, -8.005, -7.24], [0.004, -5.335, -7.235], [-1.542, -7.995, -5.335], [-3.081, -5.327, -5.343], [-4.615, -2.667, -5.343], [1.537, -7.989, -5.349], [0.001, -5.331, -5.335], [-1.541, -2.67, -5.353], [-3.077, 0.002, -5.336], [0.0, 0.0, -5.34], [-3.08, -8.882, -4.73], [1.538, -6.219, -4.727], [-0.001, -3.553, -4.731], [0.0, -8.88, -4.731], [-1.541, -6.218, -4.729], [-3.078, -3.552, -4.73], [-4.615, -0.888, -4.73], [-1.539, -0.89, -4.734], [-3.077, -8.882, -2.831], [1.538, -6.217, -2.831], [0.0, -3.553, -2.831], [0.0, -8.882, -2.831], [-1.538, -6.217, -2.831], [-3.077, -3.553, -2.831], [-4.615, -0.888, -2.831], [-1.538, -0.888, -2.831], [1.538, -9.77, -2.204], [0.0, -7.105, -2.204], [-1.538, -4.441, -2.204], [-1.538, -9.77, -2.204], [-3.077, -7.105, -2.204], [-4.615, -4.441, -2.204], [0.0, -1.776, -2.204], [-3.077, -1.776, -2.204], [1.538, -9.77, -0.317], [0.0, -7.105, -0.317], [-1.538, -4.441, -0.317], [-1.538, -9.77, -0.317], [-3.077, -7.105, -0.317], [-4.615, -4.441, -0.317], [0.0, -1.776, -0.317], [-3.077, -1.776, -0.317], [-1.538, -7.993, 0.314], [-3.077, -5.329, 0.314], [-4.615, -2.664, 0.314], [1.538, -7.993, 0.314], [0.0, -5.329, 0.314], [-1.538, -2.664, 0.314], [-3.077, 0.0, 0.314], [0.0, 0.0, 0.314], [-1.538, -7.993, 2.206], [-3.077, -5.329, 2.206], [-4.615, -2.664, 2.206], [1.538, -7.993, 2.206], [0.0, -5.329, 2.206], [-1.538, -2.664, 2.206], [-3.077, 0.0, 2.206], [0.0, 0.0, 2.206], [1.538, -9.77, 2.831], [0.0, -7.105, 2.831], [-1.538, -4.441, 2.831], [-1.538, -9.77, 2.831], [-3.077, -7.105, 2.831], [-4.615, -4.441, 2.831], [0.0, -1.776, 2.831], [-3.077, -1.776, 2.831], [1.536, -9.764, 4.723], [-0.004, -7.107, 4.727], [-1.535, -4.44, 4.728], [-1.541, -9.774, 4.722], [-3.076, -7.102, 4.727], [-4.614, -4.442, 4.714], [0.002, -1.772, 4.726], [-3.075, -1.775, 4.723], [-3.074, -8.879, 5.343], [1.533, -6.214, 5.344], [0.01, -3.553, 5.34], [-0.01, -8.885, 5.349], [-1.538, -6.217, 5.359], [-3.081, -3.556, 5.339], [-4.61, -0.889, 5.351], [-1.539, -0.879, 5.34], [-3.087, -3.56, 7.23], [1.526, -6.211, 7.234], [0.022, -3.55, 7.233], [-3.075, -8.88, 7.236], [-1.536, -0.877, 7.232], [-0.018, -8.891, 7.248], [-1.538, -6.217, 7.265], [-4.601, -0.886, 7.259], [-1.535, -2.672, 7.792], [1.524, -7.994, 7.828], [-6.144, 0.004, 7.852], [-3.088, -5.338, 7.875], [-4.601, -2.657, 7.884], [-0.002, -5.317, 7.889], [-1.547, -7.993, 7.898], [-3.066, 0.003, 7.892], [-1.534, -2.686, 9.634], [1.5, -8.0, 9.682], [-3.109, -5.357, 9.773], [-6.144, -0.002, 9.763], [-0.008, -5.295, 9.82], [-4.587, -2.628, 9.839], [-1.56, -7.999, 9.838], [-3.037, -0.006, 9.853], [-3.003, -3.591, 10.374], [-3.163, -8.88, 10.379], [-1.482, -0.977, 10.344], [-0.019, -3.472, 10.376], [1.511, -6.261, 10.408], [0.022, -8.856, 10.459], [-4.609, -0.832, 10.45], [-1.563, -6.185, 10.47], [-0.781, -1.976, 12.479], [1.311, -7.072, 12.631], [-1.871, -7.916, 12.836], [-3.874, -2.812, 12.928], [0.932, -10.071, 13.169], [-5.21, -0.251, 13.108], [-0.763, -4.855, 13.294], [-3.616, -5.508, 13.908], [-3.983, -1.125, 15.294], [-2.304, -6.529, 15.578], [-0.936, -1.87, 15.511], [0.691, -7.143, 15.627], [-2.563, -9.424, 16.211], [-4.069, -4.028, 16.378], [-1.015, -4.71, 16.533], [0.509, -10.066, 16.334], [0.289, -5.729, 18.332], [-1.318, -0.447, 18.205], [-4.401, -1.08, 18.414], [-2.804, -6.41, 18.543], [0.077, -8.649, 19.089], [-1.434, -3.312, 19.209], [-4.512, -3.982, 19.386], [-3.034, -9.353, 19.251], [-3.199, -4.974, 21.235], [-1.764, -10.31, 21.139], [-1.756, -0.33, 21.276], [-0.169, -5.628, 21.413]]}, "structure_relaxed_in_r2scan": {"lattice_angstrom": [[-6.153, 0.0, 0.0], [3.077, -10.658, 0.0], [-1.801, 1.004, 36.742]], "species": ["Ca", "Ca", "Si", "Si", "Si", "Ca", "Ca", "Ca", "Ca", "C", "C", "C", "C", "C", "C", "C", "C", "Si", "Si", "Si", "Si", "Si", "Si", "Si", "Si", "C", "C", "C", "C", "C", "C", "C", "C", "Si", "Si", "Si", "Si", "Si", "Si", "Si", "Si", "C", "C", "C", "C", "C", "C", "C", "C", "Si", "Si", "Si", "Si", "Si", "Si", "Si", "Si", "C", "C", "C", "C", "C", "C", "C", "C", "Si", "Si", "Si", "Si", "Si", "Si", "Si", "Si", "C", "C", "C", "C", "C", "C", "C", "C", "Si", "Si", "Si", "Si", "Si", "Si", "Si", "Si", "C", "C", "C", "C", "C", "C", "C", "C", "Si", "Si", "Si", "Si", "Si", "Si", "Si", "Si", "C", "C", "C", "C", "C", "C", "C", "C", "Si", "Si", "Si", "Si", "Si", "Si", "Si", "Si", "C", "C", "C", "C", "C", "C", "C", "C", "Si", "Si", "Si", "Si", "Si", "Si", "Si", "Si", "C", "C", "C", "C", "C", "C", "C", "C", "Si", "Si", "Si", "Si", "Si", "Si", "Si", "Si", "Si", "Si", "Ca", "Ca", "Ca", "Si", "Ca", "Si", "Si", "Si", "Ca", "Ca", "Ca", "Ca", "Si", "Si", "Si", "Si", "Ca", "Ca", "Ca", "Ca", "Si", "Si", "Si", "Si", "Ca", "Ca"], "cartesian_positions_angstrom": [[-1.626, -8.894, -14.911], [-3.162, -3.557, -14.827], [1.399, -9.559, -14.694], [-0.036, -4.192, -14.423], [-4.39, -4.409, -12.348], [-1.53, -6.042, -12.346], [-3.339, -0.098, -12.162], [-1.323, -2.67, -12.054], [1.626, -8.021, -12.062], [-4.629, -4.434, -10.461], [-3.051, -1.768, -10.412], [-0.013, -7.083, -10.415], [-1.531, -4.453, -10.393], [-3.05, -7.087, -10.396], [1.504, -9.751, -10.403], [-1.546, -9.783, -10.391], [-0.003, -1.788, -10.309], [-3.059, -3.535, -9.806], [-3.054, -8.901, -9.809], [1.54, -6.217, -9.8], [-4.632, -0.913, -9.788], [-0.043, -8.862, -9.782], [-1.525, -0.842, -9.769], [-0.003, -3.565, -9.752], [-1.532, -6.214, -9.703], [-3.088, -3.555, -7.891], [1.537, -6.207, -7.885], [-3.083, -8.879, -7.879], [0.008, -3.565, -7.858], [-4.608, -0.886, -7.865], [-0.008, -8.873, -7.863], [-1.539, -0.882, -7.855], [-1.538, -6.217, -7.831], [-1.542, -2.663, -7.259], [1.537, -7.99, -7.261], [-3.084, -5.322, -7.246], [-4.612, -2.659, -7.248], [-3.074, -10.652, -7.251], [-0.001, -10.65, -7.248], [-1.547, -8.0, -7.239], [0.005, -5.332, -7.232], [-1.542, -7.992, -5.338], [-3.08, -5.324, -5.344], [-4.614, -2.661, -5.344], [1.538, -7.988, -5.35], [0.002, -5.329, -5.336], [-1.54, -2.665, -5.352], [-3.077, 0.005, -5.341], [0.001, 0.003, -5.344], [-3.08, -8.88, -4.727], [1.539, -6.217, -4.725], [-0.0, -3.551, -4.728], [0.0, -8.878, -4.728], [-1.54, -6.216, -4.726], [-3.077, -3.55, -4.727], [-4.614, -0.885, -4.728], [-1.538, -0.887, -4.731], [-3.077, -8.882, -2.831], [1.538, -6.217, -2.831], [0.0, -3.553, -2.831], [0.0, -8.882, -2.831], [-1.538, -6.217, -2.831], [-3.077, -3.553, -2.831], [-4.615, -0.888, -2.831], [-1.538, -0.888, -2.831], [1.538, -9.77, -2.204], [0.0, -7.105, -2.204], [-1.538, -4.441, -2.204], [-1.538, -9.77, -2.204], [-3.077, -7.105, -2.204], [-4.615, -4.441, -2.204], [0.0, -1.776, -2.204], [-3.077, -1.776, -2.204], [1.538, -9.77, -0.317], [0.0, -7.105, -0.317], [-1.538, -4.441, -0.317], [-1.538, -9.77, -0.317], [-3.077, -7.105, -0.317], [-4.615, -4.441, -0.317], [0.0, -1.776, -0.317], [-3.077, -1.776, -0.317], [-1.538, -7.993, 0.314], [-3.077, -5.329, 0.314], [-4.615, -2.664, 0.314], [1.538, -7.993, 0.314], [0.0, -5.329, 0.314], [-1.538, -2.664, 0.314], [-3.077, 0.0, 0.314], [0.0, 0.0, 0.314], [-1.538, -7.993, 2.206], [-3.077, -5.329, 2.206], [-4.615, -2.664, 2.206], [1.538, -7.993, 2.206], [0.0, -5.329, 2.206], [-1.538, -2.664, 2.206], [-3.077, 0.0, 2.206], [0.0, 0.0, 2.206], [1.538, -9.77, 2.831], [0.0, -7.105, 2.831], [-1.538, -4.441, 2.831], [-1.538, -9.77, 2.831], [-3.077, -7.105, 2.831], [-4.615, -4.441, 2.831], [0.0, -1.776, 2.831], [-3.077, -1.776, 2.831], [1.538, -9.763, 4.728], [-0.002, -7.108, 4.73], [-1.532, -4.441, 4.735], [-1.54, -9.773, 4.725], [-3.075, -7.101, 4.734], [-4.611, -4.442, 4.715], [0.006, -1.774, 4.731], [-3.071, -1.777, 4.727], [-3.072, -8.878, 5.349], [1.534, -6.212, 5.346], [0.015, -3.554, 5.343], [-0.009, -8.884, 5.351], [-1.533, -6.217, 5.364], [-3.079, -3.557, 5.342], [-4.606, -0.888, 5.351], [-1.534, -0.877, 5.34], [-3.078, -3.562, 7.235], [1.528, -6.21, 7.239], [0.029, -3.551, 7.24], [-3.072, -8.878, 7.247], [-1.526, -0.876, 7.233], [-0.018, -8.887, 7.252], [-1.532, -6.218, 7.276], [-4.593, -0.886, 7.261], [-1.528, -2.669, 7.796], [1.523, -7.992, 7.837], [-6.135, 0.006, 7.863], [-3.084, -5.342, 7.883], [-4.588, -2.655, 7.89], [0.003, -5.314, 7.898], [-1.545, -7.993, 7.92], [-3.056, 0.004, 7.89], [-1.518, -2.682, 9.635], [1.492, -7.99, 9.685], [-3.096, -5.361, 9.776], [-6.127, -0.003, 9.773], [0.003, -5.287, 9.85], [-4.556, -2.634, 9.852], [-1.564, -8.002, 9.867], [-3.023, -0.008, 9.847], [-2.964, -3.606, 10.414], [-3.183, -8.88, 10.404], [-1.468, -0.974, 10.349], [0.002, -3.46, 10.36], [1.523, -6.263, 10.414], [0.021, -8.863, 10.478], [-4.585, -0.838, 10.44], [-1.556, -6.185, 10.504], [-0.792, -1.993, 12.481], [1.325, -7.135, 12.65], [-1.853, -7.96, 12.795], [-3.889, -2.788, 12.882], [0.939, -10.06, 13.106], [-5.27, -0.274, 13.162], [-0.82, -4.863, 13.196], [-3.64, -5.502, 13.845], [-4.042, -1.107, 15.258], [-2.314, -6.5, 15.519], [-0.955, -1.858, 15.484], [0.69, -7.16, 15.605], [-2.613, -9.422, 16.18], [-4.069, -4.012, 16.322], [-1.013, -4.719, 16.492], [0.462, -10.06, 16.311], [0.279, -5.712, 18.29], [-1.371, -0.433, 18.178], [-4.43, -1.07, 18.389], [-2.815, -6.419, 18.518], [0.039, -8.64, 19.053], [-1.45, -3.293, 19.194], [-4.529, -3.981, 19.347], [-3.066, -9.361, 19.224], [-3.228, -4.977, 21.184], [-1.798, -10.304, 21.135], [-1.779, -0.32, 21.297], [-0.214, -5.631, 21.355]]}}], "notes_on_the_results": {"notes": ["the search could add or remove atoms at the chemical potentials given, as if from a reservoir, and the interface energy includes what that gained; had the two crystals been their only source, with pure elements left over, the same cells would give 2.05 J/m², or less if those elements reacted in turn"]}, "run_times": ["structure search with the learned potential PET-MAD, 2 runs (181 to 210 atoms): 787 to 908 s each on 16 vCPUs (AMD EPYC).", "r²SCAN relaxation in our DFT code, 2 runs (181 to 210 atoms): 231 to 314 s each on 16 vCPUs (Intel Xeon).", "r²SCAN single point in our DFT code (210 atoms): 1,090 s on 16 vCPUs (Intel Xeon).", "r²SCAN single point in our DFT code (181 atoms): 383 s on 16 vCPUs (Intel Xeon)."]}